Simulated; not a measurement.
{"formula": "CsPaOsO6", "space_group": "Imma", "property": "orbital make-up of the electronic states", "method": {"name": "r²SCAN, with Löwdin's projections of the states", "program": "our DFT code", "known_error": "In our tests on 61 crystals, our DFT code and VASP agreed within 0.05 eV on a centre and 1 point on a share nine times in ten, but another choice of orbitals often changes a share by 10 to 60% of itself, and typically moves a centre by 0.1 eV, or by 0.3 for an early metal's d and 0.7 for a metal's p."}, "notes": ["Our DFT code projects the states on free atoms' orbitals, made orthogonal by Löwdin's method, and our own script averages over energy, so counts and shares are approximate.", "A shell's centre is the mean energy of the middle 80% of its filled states, over all its element's atoms, and its marks are the means around their 10% and 90% points. Its count includes its share of the bonds, so a formally empty shell has one too.", "What a shell has below the lowest energy that is counted, as in the 2s bands of N, O and F, is left out, so its count can be short.", "Energies are from the Fermi level, and states are counted down to −12 eV, or −17 for Cs 5p. A shell may have gaps between its marks, so its centre is a mean and needn't be a level. Weight in a distant band can pull a mark far out, and the centre too.", "In reality the 5f states of Pa are much changed by spin–orbit coupling and by correlation, which are left out, so their figures are only a rough guide.", "Densities of states are of both spins, and are converged to about 5%, except beside narrow peaks and in dips. Those at the Fermi level are averaged over about 0.1 eV, so beside a steep edge they take in its tail.", "The empty d shell of Cs isn't projected on, though those of Ca, Sr and Ba are. So the other atoms' figures take in part of that weight, and can read up to about a fifth higher than they would beside one of those three.", "The rest of the states lies in shells that aren't named, such as most elements' outer s, or in no orbital, as between the atoms. Most metals' empty p shells aren't projected on, so their neighbours' counts and shares take in part of that weight.", "The d shell of Pa is wide enough to take in part of the neighbours' states, so its weight in the filled states and at the Fermi level can be too high.", "These states are calculated without spin–orbit coupling, which would split Cs 5p and Os 5d.", "The remaining notes are on the crystal's structure and ground state.", "Few compounds of Pa have been made, so a missing competing phase is likelier than usual.", "Without a U, r²SCAN can turn an insulating oxide or halide with moments into a metal.", "The magnetic orders were compared without spin–orbit coupling, which is strong on Os, and can change which is lowest.", "r²SCAN can give a metal moments that are too large, or that the real one lacks, and can choose the wrong order."], "caution": "The crystal's structure or ground state is in some doubt; see the notes after the results.", "structure": {"cell": {"a": 7.34, "b": 7.935, "c": 10.746}, "sites": [["Cs", "4e", 0, 0.25, 0.6047], ["Pa", "4a", 0, 0, 0], ["Os", "4c", 0.25, 0.25, 0.25], ["O", "4e", 0, 0.25, 0.2842], ["O", "4e", 0, 0.25, 0.9222], ["O", "16j", 0.2154, 0.0799, 0.1269]], "relaxed_in": "r²SCAN", "starting_structure": "a calculated one from the Alexandria database"}, "values": {"filled_shells": {"Cs 5p": {"electrons_per_atom": 5.9, "centre_eV": -7.94, "lower_mark_eV": -8.1, "upper_mark_eV": -7.4}, "Pa 6d": {"electrons_per_atom": 1.6, "centre_eV": -4.29, "lower_mark_eV": -7.0, "upper_mark_eV": -2.6}, "Pa 5f": {"electrons_per_atom": 1.5, "centre_eV": -2.91, "lower_mark_eV": -5.0, "upper_mark_eV": -1.1}, "Os 5d": {"electrons_per_atom": 5.0, "centre_eV": -5.37, "lower_mark_eV": -7.6, "upper_mark_eV": -0.3}, "O 2p": {"electrons_per_atom": 4.7, "centre_eV": -3.62, "lower_mark_eV": -6.6, "upper_mark_eV": -1.8}}, "states_at_the_fermi_level_per_eV_per_atom": 0.56, "mean_states_per_eV_per_atom_in_ranges_from_the_fermi_level": {"−1.5 to 0 eV": 0.21, "−0.3 to 0 eV": 0.38, "0 to 0.3 eV": 0.37, "0 to 1.5 eV": 0.28}, "shares_at_the_fermi_level_percent": {"Os 5d": 45, "O 2p": 42, "Pa 5f": 7, "Pa 6d": 3, "the rest": 3}, "states_at_the_fermi_level_per_eV_per_atom_of_its_element": {"Pa 6d": 0.15, "Pa 5f": 0.33, "Os 5d": 2.28, "O 2p": 0.35}}, "ground_state": {"method": "r²SCAN", "program": "our DFT code", "energy_above_hull_meV_per_atom": 40, "magnetic_order": "antiferromagnetic"}, "notes_on_the_results": {"notes": ["Within 1.5 eV of the Fermi level the density of states, per eV and atom and averaged over about 0.1 eV, is highest (0.58) at +0.05 eV. It stays above half of that from −0.47 to +0.18 eV. Unaveraged, it is under 0.002, as in a gap or a very light band, from about −1.32 to −0.72 eV.", "The remaining notes are on the crystal's structure and ground state.", "Spin–orbit coupling takes the ground state's density of states at the Fermi level from 0.56 to 0.40 per eV per atom. So large a change may come from a sharp peak, and is then unreliable."]}, "run_times": {"this_property": ["Our DFT code, r²SCAN single point with density of states (36 atoms, 100 k-points, 486-point k-mesh for the density of states, spin-polarised): 4.5 min on 16 vCPUs (Intel Xeon)."]}}